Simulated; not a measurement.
{"material": "amorphous BeHfO₃ on GaN", "family": "amorphous insulators on GaN and silicon carbide", "design": {"channel": "GaN", "host": "Be", "guest": "Hf", "share": 0.5, "nitrogen": 0}, "what": "one periodic stack of amorphous BeHfO₃ and GaN(0001), with two interfaces", "formula": "Be24Ga120Hf24H18N120O81", "method": "Quenched from the melt with the learned potential PET-MAD, and partly relaxed in r²SCAN with the channel's inner planes held. The barriers use this stack's line-up, HSE06 edges for the channel, and dielectric-dependent PBE0 edges for the vibrating glass. The channel is two mirrored halves, whose backs are capped with hydrogen and face each other across a gap.", "check_against_measurements": {"summary": "Barriers for holes were compared with 18 photoemission values from three groups, mostly of simple oxides on GaN. A change of insulator within one group's values was 0.63 eV off, against 1.03 eV for predicting no change, but among the metal oxides alone it was hardly better than predicting no change. Barriers for electrons failed the same check (1.6 eV off, no better than no change), and oxynitrides, the interface's own dipole and the other properties are unchecked.", "properties": {"barrier for holes": {"bar": "missed, with an error in a change of 0.63 eV, where 0.5 was allowed and predicting no change gives 1.03", "least_change_taken_as_resolved": "0.65 eV"}}, "failed": {"barrier for electrons": "an error in a change of 1.63 eV, against a bar of 0.50 and 1.60 for predicting no change"}}, "known_limit": "Against 12 measured cases on GaN and SiC, ten of this method's conduction edges were within about 0.8 eV, as often high as low. MgO's was about 3 eV too low, and that of an oxide of Al and Ti 1.5 eV too high. So a change in the barrier for electrons between insulators was no better than predicting none.", "caveats": ["By our own rule, a cell is partly crystallised if its cations' strongest Bragg peak is over half a perfect crystal's. Glassy ones have 0.15 to 0.4 of it, and some lie between.", "The hybrid's gaps of these glasses can miss those of real films by about 2 eV either way. Silica's is 9.9 eV against a measured 8.9 (Afanas'ev and Stesmans, 2000), and MgO's barriers on GaN are 2.3 eV for holes and 0.1 for electrons, against a measured 1.2 and 2.8 (Supardan and colleagues, 2019)."], "against_photoemission": "This very pair wasn't compared. In the check's HfO₂ on GaN, the barrier for holes is 0.31 eV above the median of 2 series of measurements (whose values span 1.3 eV). This design may miss by another amount.", "quench_ps": 13.8, "partly_crystallised": false, "strongest_bragg_peak_of_the_cations": 0.144, "barriers_ev": {"electrons": 3.217, "holes": 0.173}, "r2scan_gap_at_one_k_point_ev": 1.707, "largest_force_left_ev_angstrom": 0.117, "structure_from_learned_potential": {"lattice_angstrom": [[9.567, 5.524, 0.0], [-9.567, 5.524, 0.0], [0.0, 0.0, 45.874]], "sites_fractional": [["Ga", 0.0015, 0.4996, 0.6113], ["Ga", 0.1686, 0.8302, 0.6151], ["Ga", 0.0018, 0.0023, 0.6142], ["Ga", 0.1678, 0.3481, 0.6114], ["Ga", 0.3363, 0.6677, 0.6112], ["Ga", 0.3326, 0.1677, 0.6043], ["Ga", 0.4975, 0.502, 0.6095], ["Ga", 0.6708, 0.828, 0.6135], ["Ga", 0.5029, 0.0024, 0.609], ["Ga", 0.6659, 0.338, 0.6114], ["Ga", 0.8411, 0.6711, 0.6139], ["Ga", 0.8303, 0.1635, 0.6102], ["N", 0.1697, 0.6683, 0.5979], ["N", 0.3305, 0.9986, 0.5977], ["N", 0.1661, 0.1733, 0.5999], ["N", 0.3363, 0.5047, 0.5953], ["N", 0.5071, 0.8352, 0.5978], ["N", 0.4982, 0.3351, 0.5966], ["N", 0.6713, 0.6635, 0.5976], ["N", 0.8347, 0.9968, 0.5985], ["N", 0.668, 0.1714, 0.5969], ["N", 0.8334, 0.5028, 0.5979], ["N", 0.0082, 0.8404, 0.5992], ["N", 0.9949, 0.3306, 0.5968], ["Ga", 0.1672, 0.667, 0.5554], ["Ga", 0.332, 0.9973, 0.5543], ["Ga", 0.164, 0.1673, 0.555], ["Ga", 0.3337, 0.5009, 0.554], ["Ga", 0.5015, 0.8325, 0.5552], ["Ga", 0.5017, 0.3353, 0.5537], ["Ga", 0.6683, 0.6669, 0.5553], ["Ga", 0.833, 0.9987, 0.5555], ["Ga", 0.6676, 0.1679, 0.5546], ["Ga", 0.8336, 0.5012, 0.5554], ["Ga", 0.0013, 0.8341, 0.5562], ["Ga", 0.999, 0.3334, 0.5547], ["N", 0.0, 0.5, 0.5411], ["N", 0.1667, 0.8333, 0.5411], ["N", 0.0, 0.0, 0.5411], ["N", 0.1667, 0.3333, 0.5411], ["N", 0.3333, 0.6667, 0.5411], ["N", 0.3333, 0.1667, 0.5411], ["N", 0.5, 0.5, 0.5411], ["N", 0.6667, 0.8333, 0.5411], ["N", 0.5, 0.0, 0.5411], ["N", 0.6667, 0.3333, 0.5411], ["N", 0.8333, 0.6667, 0.5411], ["N", 0.8333, 0.1667, 0.5411], ["Ga", 0.0, 0.5, 0.4984], ["Ga", 0.1667, 0.8333, 0.4984], ["Ga", 0.0, 0.0, 0.4984], ["Ga", 0.1667, 0.3333, 0.4984], ["Ga", 0.3333, 0.6667, 0.4984], ["Ga", 0.3333, 0.1667, 0.4984], ["Ga", 0.5, 0.5, 0.4984], ["Ga", 0.6667, 0.8333, 0.4984], ["Ga", 0.5, 0.0, 0.4984], ["Ga", 0.6667, 0.3333, 0.4984], ["Ga", 0.8333, 0.6667, 0.4984], ["Ga", 0.8333, 0.1667, 0.4984], ["N", 0.1667, 0.6667, 0.4844], ["N", 0.3333, 1.0, 0.4844], ["N", 0.1667, 0.1667, 0.4844], ["N", 0.3333, 0.5, 0.4844], ["N", 0.5, 0.8333, 0.4844], ["N", 0.5, 0.3333, 0.4844], ["N", 0.6667, 0.6667, 0.4844], ["N", 0.8333, 1.0, 0.4844], ["N", 0.6667, 0.1667, 0.4844], ["N", 0.8333, 0.5, 0.4844], ["N", 0.0, 0.8333, 0.4844], ["N", 1.0, 0.3333, 0.4844], ["Ga", 0.1667, 0.6667, 0.4418], ["Ga", 0.3333, 1.0, 0.4418], ["Ga", 0.1667, 0.1667, 0.4418], ["Ga", 0.3333, 0.5, 0.4418], ["Ga", 0.5, 0.8333, 0.4418], ["Ga", 0.5, 0.3333, 0.4418], ["Ga", 0.6667, 0.6667, 0.4418], ["Ga", 0.8333, 1.0, 0.4418], ["Ga", 0.6667, 0.1667, 0.4418], ["Ga", 0.8333, 0.5, 0.4418], ["Ga", 0.0, 0.8333, 0.4418], ["Ga", 1.0, 0.3333, 0.4418], ["N", 0.0, 0.5, 0.4278], ["N", 0.1667, 0.8333, 0.4278], ["N", 0.0, 0.0, 0.4278], ["N", 0.1667, 0.3333, 0.4278], ["N", 0.3333, 0.6667, 0.4278], ["N", 0.3333, 0.1667, 0.4278], ["N", 0.5, 0.5, 0.4278], ["N", 0.6667, 0.8333, 0.4278], ["N", 0.5, 0.0, 0.4278], ["N", 0.6667, 0.3333, 0.4278], ["N", 0.8333, 0.6667, 0.4278], ["N", 0.8333, 0.1667, 0.4278], ["Ga", 0.0, 0.5, 0.3852], ["Ga", 0.1667, 0.8333, 0.3852], ["Ga", 0.0, 0.0, 0.3852], ["Ga", 0.1667, 0.3333, 0.3852], ["Ga", 0.3333, 0.6667, 0.3852], ["Ga", 0.3333, 0.1667, 0.3852], ["Ga", 0.5, 0.5, 0.3852], ["Ga", 0.6667, 0.8333, 0.3852], ["Ga", 0.5, 0.0, 0.3852], ["Ga", 0.6667, 0.3333, 0.3852], ["Ga", 0.8333, 0.6667, 0.3852], ["Ga", 0.8333, 0.1667, 0.3852], ["N", 0.1667, 0.6667, 0.3712], ["N", 0.3333, 1.0, 0.3712], ["N", 0.1667, 0.1667, 0.3712], ["N", 0.3333, 0.5, 0.3712], ["N", 0.5, 0.8333, 0.3712], ["N", 0.5, 0.3333, 0.3712], ["N", 0.6667, 0.6667, 0.3712], ["N", 0.8333, 1.0, 0.3712], ["N", 0.6667, 0.1667, 0.3712], ["N", 0.8333, 0.5, 0.3712], ["N", 0.0, 0.8333, 0.3712], ["N", 1.0, 0.3333, 0.3712], ["H", 0.3333, 1.0, 0.349], ["H", 0.1667, 0.1667, 0.349], ["H", 0.3333, 0.5, 0.349], ["H", 0.5, 0.8333, 0.349], ["H", 0.6667, 0.6667, 0.349], ["H", 0.6667, 0.1667, 0.349], ["H", 0.8333, 0.5, 0.349], ["H", 0.0, 0.8333, 0.349], ["H", 1.0, 0.3333, 0.349], ["Ga", 0.994, 0.4957, 0.0005], ["Ga", 0.157, 0.825, 0.9966], ["Ga", 0.9949, 0.9969, 0.006], ["Ga", 0.1636, 0.3399, 0.9981], ["Ga", 0.3303, 0.662, 0.9985], ["Ga", 0.3337, 0.1657, 0.006], ["Ga", 0.4899, 0.4999, 0.0013], ["Ga", 0.6638, 0.827, 0.9995], ["Ga", 0.4991, 0.9926, 0.9993], ["Ga", 0.665, 0.329, 0.0003], ["Ga", 0.8254, 0.6602, 0.0022], ["Ga", 0.8302, 0.1688, 0.9995], ["N", 0.1645, 0.665, 0.0129], ["N", 0.3283, 0.9942, 0.0116], ["N", 0.1645, 0.1675, 0.0117], ["N", 0.3255, 0.4973, 0.0154], ["N", 0.4968, 0.8279, 0.0141], ["N", 0.4978, 0.3332, 0.0144], ["N", 0.6603, 0.6619, 0.0153], ["N", 0.83, 0.0002, 0.0133], ["N", 0.6608, 0.1613, 0.0143], ["N", 0.828, 0.4943, 0.0155], ["N", 0.9952, 0.8309, 0.0143], ["N", 0.9969, 0.3301, 0.0145], ["Ga", 0.167, 0.6661, 0.0557], ["Ga", 0.3329, 0.9969, 0.0564], ["Ga", 0.1665, 0.1688, 0.0575], ["Ga", 0.3324, 0.5005, 0.0569], ["Ga", 0.4992, 0.8318, 0.0563], ["Ga", 0.5021, 0.3354, 0.0574], ["Ga", 0.6658, 0.6664, 0.0571], ["Ga", 0.8308, 0.0001, 0.057], ["Ga", 0.666, 0.1661, 0.0565], ["Ga", 0.8331, 0.4988, 0.0572], ["Ga", 0.9999, 0.8314, 0.0572], ["Ga", 0.9997, 0.3333, 0.0565], ["N", 0.0, 0.5, 0.0706], ["N", 0.1667, 0.8333, 0.0706], ["N", 0.0, 0.0, 0.0706], ["N", 0.1667, 0.3333, 0.0706], ["N", 0.3333, 0.6667, 0.0706], ["N", 0.3333, 0.1667, 0.0706], ["N", 0.5, 0.5, 0.0706], ["N", 0.6667, 0.8333, 0.0706], ["N", 0.5, 0.0, 0.0706], ["N", 0.6667, 0.3333, 0.0706], ["N", 0.8333, 0.6667, 0.0706], ["N", 0.8333, 0.1667, 0.0706], ["Ga", 0.0, 0.5, 0.1132], ["Ga", 0.1667, 0.8333, 0.1132], ["Ga", 0.0, 0.0, 0.1132], ["Ga", 0.1667, 0.3333, 0.1132], ["Ga", 0.3333, 0.6667, 0.1132], ["Ga", 0.3333, 0.1667, 0.1132], ["Ga", 0.5, 0.5, 0.1132], ["Ga", 0.6667, 0.8333, 0.1132], ["Ga", 0.5, 0.0, 0.1132], ["Ga", 0.6667, 0.3333, 0.1132], ["Ga", 0.8333, 0.6667, 0.1132], ["Ga", 0.8333, 0.1667, 0.1132], ["N", 0.1667, 0.6667, 0.1272], ["N", 0.3333, 1.0, 0.1272], ["N", 0.1667, 0.1667, 0.1272], ["N", 0.3333, 0.5, 0.1272], ["N", 0.5, 0.8333, 0.1272], ["N", 0.5, 0.3333, 0.1272], ["N", 0.6667, 0.6667, 0.1272], ["N", 0.8333, 1.0, 0.1272], ["N", 0.6667, 0.1667, 0.1272], ["N", 0.8333, 0.5, 0.1272], ["N", 0.0, 0.8333, 0.1272], ["N", 1.0, 0.3333, 0.1272], ["Ga", 0.1667, 0.6667, 0.1698], ["Ga", 0.3333, 1.0, 0.1698], ["Ga", 0.1667, 0.1667, 0.1698], ["Ga", 0.3333, 0.5, 0.1698], ["Ga", 0.5, 0.8333, 0.1698], ["Ga", 0.5, 0.3333, 0.1698], ["Ga", 0.6667, 0.6667, 0.1698], ["Ga", 0.8333, 1.0, 0.1698], ["Ga", 0.6667, 0.1667, 0.1698], ["Ga", 0.8333, 0.5, 0.1698], ["Ga", 0.0, 0.8333, 0.1698], ["Ga", 1.0, 0.3333, 0.1698], ["N", 0.0, 0.5, 0.1838], ["N", 0.1667, 0.8333, 0.1838], ["N", 0.0, 0.0, 0.1838], ["N", 0.1667, 0.3333, 0.1838], ["N", 0.3333, 0.6667, 0.1838], ["N", 0.3333, 0.1667, 0.1838], ["N", 0.5, 0.5, 0.1838], ["N", 0.6667, 0.8333, 0.1838], ["N", 0.5, 0.0, 0.1838], ["N", 0.6667, 0.3333, 0.1838], ["N", 0.8333, 0.6667, 0.1838], ["N", 0.8333, 0.1667, 0.1838], ["Ga", 0.0, 0.5, 0.2265], ["Ga", 0.1667, 0.8333, 0.2265], ["Ga", 0.0, 0.0, 0.2265], ["Ga", 0.1667, 0.3333, 0.2265], ["Ga", 0.3333, 0.6667, 0.2265], ["Ga", 0.3333, 0.1667, 0.2265], ["Ga", 0.5, 0.5, 0.2265], ["Ga", 0.6667, 0.8333, 0.2265], ["Ga", 0.5, 0.0, 0.2265], ["Ga", 0.6667, 0.3333, 0.2265], ["Ga", 0.8333, 0.6667, 0.2265], ["Ga", 0.8333, 0.1667, 0.2265], ["N", 0.1667, 0.6667, 0.2404], ["N", 0.3333, 1.0, 0.2404], ["N", 0.1667, 0.1667, 0.2404], ["N", 0.3333, 0.5, 0.2404], ["N", 0.5, 0.8333, 0.2404], ["N", 0.5, 0.3333, 0.2404], ["N", 0.6667, 0.6667, 0.2404], ["N", 0.8333, 1.0, 0.2404], ["N", 0.6667, 0.1667, 0.2404], ["N", 0.8333, 0.5, 0.2404], ["N", 0.0, 0.8333, 0.2404], ["N", 1.0, 0.3333, 0.2404], ["H", 0.3333, 1.0, 0.2627], ["H", 0.1667, 0.1667, 0.2627], ["H", 0.3333, 0.5, 0.2627], ["H", 0.5, 0.8333, 0.2627], ["H", 0.6667, 0.6667, 0.2627], ["H", 0.6667, 0.1667, 0.2627], ["H", 0.8333, 0.5, 0.2627], ["H", 0.0, 0.8333, 0.2627], ["H", 1.0, 0.3333, 0.2627], ["Be", 0.3222, 0.4911, 0.9447], ["Be", 0.3234, 0.527, 0.6613], ["O", 0.7516, 0.9121, 0.813], ["O", 0.134, 0.668, 0.7648], ["O", 0.604, 0.6122, 0.9103], ["O", 0.8181, 0.1452, 0.6508], ["O", 0.7814, 0.5285, 0.9131], ["O", 0.1485, 0.9817, 0.7692], ["O", 0.5197, 0.9766, 0.9595], ["O", 0.4204, 0.0337, 0.8411], ["Be", 0.0147, 0.9927, 0.7813], ["Hf", 0.4864, 0.5037, 0.7641], ["O", 0.1917, 0.7629, 0.8178], ["Hf", 0.9678, 0.6363, 0.9357], ["O", 0.9807, 0.7395, 0.8925], ["O", 0.2807, 0.2328, 0.6794], ["Hf", 0.4841, 0.9509, 0.8771], ["O", 0.8044, 0.6238, 0.9635], ["O", 0.4729, 0.3533, 0.7313], ["O", 0.8291, 0.1987, 0.9603], ["O", 0.985, 0.8915, 0.809], ["Be", 0.9482, 0.9241, 0.7233], ["O", 0.4376, 0.8136, 0.834], ["O", 0.873, 0.4595, 0.7471], ["O", 0.1039, 0.4742, 0.7272], ["O", 0.6354, 0.4774, 0.7857], ["O", 0.6752, 0.0747, 0.8578], ["Hf", 0.0734, 0.7866, 0.789], ["O", 0.6282, 0.282, 0.8321], ["O", 0.6726, 0.8153, 0.9605], ["O", 0.6323, 0.3072, 0.9603], ["Be", 0.8756, 0.5575, 0.721], ["O", 0.4683, 0.505, 0.6498], ["O", 0.8898, 0.9236, 0.7553], ["Hf", 0.0184, 0.3859, 0.8362], ["O", 0.5496, 0.9901, 0.6987], ["O", 0.9853, 0.5963, 0.6979], ["Be", 0.8438, 0.8458, 0.8208], ["O", 0.981, 0.5144, 0.6502], ["O", 0.4049, 0.2464, 0.866], ["O", 0.4474, 0.5901, 0.8597], ["O", 0.4578, 0.4809, 0.962], ["Hf", 0.7376, 0.4939, 0.8254], ["O", 0.3988, 0.0855, 0.739], ["O", 0.3081, 0.3127, 0.7752], ["O", 0.4977, 0.0102, 0.6485], ["O", 0.831, 0.2925, 0.7001], ["Hf", 0.1316, 0.3395, 0.763], ["O", 0.1777, 0.4394, 0.6451], ["O", 0.4887, 0.1021, 0.9039], ["Be", 0.9913, 0.653, 0.6662], ["O", 0.9703, 0.4836, 0.9611], ["O", 0.1838, 0.8062, 0.6554], ["O", 0.8346, 0.8263, 0.7018], ["Be", 0.332, 0.5959, 0.8834], ["O", 0.1376, 0.4563, 0.8004], ["Hf", 0.8307, 0.0959, 0.785], ["Hf", 0.0248, 0.4224, 0.685], ["O", 0.289, 0.4854, 0.6942], ["Hf", 0.3012, 0.6746, 0.7897], ["Be", 0.7891, 0.5418, 0.7654], ["Be", 0.8447, 0.816, 0.6683], ["O", 0.6524, 0.1971, 0.7479], ["O", 0.6223, 0.3166, 0.6504], ["Be", 0.5396, 0.2333, 0.7333], ["O", 0.4732, 0.6317, 0.7984], ["O", 0.7908, 0.8788, 0.8799], ["O", 0.3184, 0.5503, 0.7548], ["Be", 0.1287, 0.0892, 0.682], ["Hf", 0.5172, 0.9851, 0.7424], ["O", 0.4697, 0.3238, 0.9172], ["Hf", 0.6591, 0.1708, 0.6742], ["Hf", 0.4936, 0.3673, 0.6849], ["O", 0.5655, 0.2468, 0.6996], ["O", 0.3177, 0.4815, 0.9087], ["O", 0.4084, 0.8596, 0.7743], ["Hf", 0.3653, 0.8351, 0.675], ["O", 0.1087, 0.7988, 0.9588], ["O", 0.0435, 0.2437, 0.6835], ["Be", 0.4729, 0.1888, 0.8437], ["Be", 0.5979, 0.6387, 0.6649], ["O", 0.3805, 0.6919, 0.6516], ["O", 0.6801, 0.9621, 0.7564], ["Hf", 0.7773, 0.6891, 0.8837], ["Be", 0.6974, 0.187, 0.8344], ["Be", 0.2014, 0.3155, 0.6959], ["O", 0.179, 0.5345, 0.8618], ["O", 0.6215, 0.5735, 0.692], ["Be", 0.8153, 0.2948, 0.7389], ["O", 0.1025, 0.0194, 0.712], ["O", 0.8151, 0.2649, 0.907], ["Be", 0.4391, 0.2046, 0.8961], ["O", 0.0309, 0.1464, 0.7871], ["O", 0.4249, 0.7576, 0.8973], ["Hf", 0.6243, 0.4809, 0.9406], ["O", 0.6967, 0.7857, 0.6519], ["O", 0.6446, 0.9901, 0.9115], ["O", 0.6443, 0.4955, 0.8639], ["O", 0.2659, 0.8332, 0.8709], ["Hf", 0.4539, 0.4414, 0.8836], ["O", 0.9166, 0.2491, 0.7549], ["O", 0.8884, 0.6138, 0.7935], ["O", 0.3317, 0.7394, 0.712], ["Hf", 0.091, 0.6544, 0.8724], ["Be", 0.319, 0.8735, 0.8366], ["Hf", 0.5237, 0.8115, 0.9371], ["Be", 0.7201, 0.6796, 0.7181], ["Hf", 0.8394, 0.0825, 0.8856], ["O", 0.1683, 0.3767, 0.959], ["Be", 0.9399, 0.1281, 0.6646], ["O", 0.9827, 0.1677, 0.9166], ["O", 0.8249, 0.2335, 0.8132], ["Hf", 0.2592, 0.1489, 0.7441], ["Hf", 0.9971, 0.3411, 0.9317], ["Hf", 0.5709, 0.7465, 0.8318], ["O", 0.1804, 0.2681, 0.7284], ["Be", 0.279, 0.5792, 0.7214], ["O", 0.9773, 0.2184, 0.8572], ["O", 0.7985, 0.6189, 0.736], ["O", 0.9951, 0.0195, 0.656], ["O", 0.7551, 0.7018, 0.8363], ["Be", 0.7237, 0.8476, 0.7517], ["O", 0.06, 0.5496, 0.9103], ["O", 0.9252, 0.5078, 0.8451], ["O", 0.8908, 0.7101, 0.6532], ["Be", 0.0378, 0.5414, 0.7463], ["O", 0.3562, 0.6546, 0.9586], ["O", 0.621, 0.6927, 0.7437], ["Hf", 0.6566, 0.1625, 0.9339]]}, "structure_after_r2scan": {"lattice_angstrom": [[9.567, 5.524, 0.0], [-9.567, 5.524, 0.0], [0.0, 0.0, 45.874]], "sites_fractional": [["Ga", 0.0015, 0.4981, 0.6118], ["Ga", 0.1733, 0.8335, 0.615], ["Ga", 0.0042, 0.0041, 0.6143], ["Ga", 0.168, 0.3479, 0.6113], ["Ga", 0.3366, 0.6685, 0.6115], ["Ga", 0.3346, 0.1689, 0.6052], ["Ga", 0.4966, 0.5014, 0.6097], ["Ga", 0.6702, 0.8278, 0.6138], ["Ga", 0.5054, 0.0033, 0.6094], ["Ga", 0.6667, 0.3369, 0.6118], ["Ga", 0.8399, 0.6695, 0.613], ["Ga", 0.8315, 0.164, 0.6105], ["N", 0.169, 0.6678, 0.5982], ["N", 0.3345, 0.0015, 0.5975], ["N", 0.1682, 0.1744, 0.5992], ["N", 0.3363, 0.5055, 0.5953], ["N", 0.5072, 0.835, 0.5977], ["N", 0.4998, 0.3361, 0.5968], ["N", 0.6706, 0.6637, 0.5976], ["N", 0.8349, 0.9962, 0.5987], ["N", 0.6698, 0.1721, 0.5968], ["N", 0.834, 0.5022, 0.5977], ["N", 0.0088, 0.8401, 0.5996], ["N", 0.9956, 0.3306, 0.5965], ["Ga", 0.167, 0.6668, 0.5557], ["Ga", 0.3327, 0.998, 0.5546], ["Ga", 0.1647, 0.1677, 0.5552], ["Ga", 0.3336, 0.5011, 0.5541], ["Ga", 0.5015, 0.8326, 0.5554], ["Ga", 0.5016, 0.3353, 0.5541], ["Ga", 0.668, 0.6669, 0.5554], ["Ga", 0.8329, 0.9986, 0.5559], ["Ga", 0.6679, 0.1681, 0.5548], ["Ga", 0.8336, 0.5008, 0.5555], ["Ga", 0.0016, 0.8344, 0.5564], ["Ga", 0.999, 0.3334, 0.5548], ["N", 0.0, 0.5, 0.5411], ["N", 0.1667, 0.8333, 0.5411], ["N", 0.0, 0.0, 0.5411], ["N", 0.1667, 0.3333, 0.5411], ["N", 0.3333, 0.6667, 0.5411], ["N", 0.3333, 0.1667, 0.5411], ["N", 0.5, 0.5, 0.5411], ["N", 0.6667, 0.8333, 0.5411], ["N", 0.5, 0.0, 0.5411], ["N", 0.6667, 0.3333, 0.5411], ["N", 0.8333, 0.6667, 0.5411], ["N", 0.8333, 0.1667, 0.5411], ["Ga", 0.0, 0.5, 0.4984], ["Ga", 0.1667, 0.8333, 0.4984], ["Ga", 0.0, 0.0, 0.4984], ["Ga", 0.1667, 0.3333, 0.4984], ["Ga", 0.3333, 0.6667, 0.4984], ["Ga", 0.3333, 0.1667, 0.4984], ["Ga", 0.5, 0.5, 0.4984], ["Ga", 0.6667, 0.8333, 0.4984], ["Ga", 0.5, 0.0, 0.4984], ["Ga", 0.6667, 0.3333, 0.4984], ["Ga", 0.8333, 0.6667, 0.4984], ["Ga", 0.8333, 0.1667, 0.4984], ["N", 0.1667, 0.6667, 0.4844], ["N", 0.3333, 1.0, 0.4844], ["N", 0.1667, 0.1667, 0.4844], ["N", 0.3333, 0.5, 0.4844], ["N", 0.5, 0.8333, 0.4844], ["N", 0.5, 0.3333, 0.4844], ["N", 0.6667, 0.6667, 0.4844], ["N", 0.8333, 1.0, 0.4844], ["N", 0.6667, 0.1667, 0.4844], ["N", 0.8333, 0.5, 0.4844], ["N", 0.0, 0.8333, 0.4844], ["N", 1.0, 0.3333, 0.4844], ["Ga", 0.1667, 0.6667, 0.4418], ["Ga", 0.3333, 1.0, 0.4418], ["Ga", 0.1667, 0.1667, 0.4418], ["Ga", 0.3333, 0.5, 0.4418], ["Ga", 0.5, 0.8333, 0.4418], ["Ga", 0.5, 0.3333, 0.4418], ["Ga", 0.6667, 0.6667, 0.4418], ["Ga", 0.8333, 1.0, 0.4418], ["Ga", 0.6667, 0.1667, 0.4418], ["Ga", 0.8333, 0.5, 0.4418], ["Ga", 0.0, 0.8333, 0.4418], ["Ga", 1.0, 0.3333, 0.4418], ["N", 0.0, 0.5, 0.4278], ["N", 0.1667, 0.8333, 0.4278], ["N", 0.0, 0.0, 0.4278], ["N", 0.1667, 0.3333, 0.4278], ["N", 0.3333, 0.6667, 0.4278], ["N", 0.3333, 0.1667, 0.4278], ["N", 0.5, 0.5, 0.4278], ["N", 0.6667, 0.8333, 0.4278], ["N", 0.5, 0.0, 0.4278], ["N", 0.6667, 0.3333, 0.4278], ["N", 0.8333, 0.6667, 0.4278], ["N", 0.8333, 0.1667, 0.4278], ["Ga", 0.0, 0.5, 0.3852], ["Ga", 0.1667, 0.8333, 0.3852], ["Ga", 0.0, 0.0, 0.3852], ["Ga", 0.1667, 0.3333, 0.3852], ["Ga", 0.3333, 0.6667, 0.3852], ["Ga", 0.3333, 0.1667, 0.3852], ["Ga", 0.5, 0.5, 0.3852], ["Ga", 0.6667, 0.8333, 0.3852], ["Ga", 0.5, 0.0, 0.3852], ["Ga", 0.6667, 0.3333, 0.3852], ["Ga", 0.8333, 0.6667, 0.3852], ["Ga", 0.8333, 0.1667, 0.3852], ["N", 0.1667, 0.6667, 0.3712], ["N", 0.3333, 1.0, 0.3712], ["N", 0.1667, 0.1667, 0.3712], ["N", 0.3333, 0.5, 0.3712], ["N", 0.5, 0.8333, 0.3712], ["N", 0.5, 0.3333, 0.3712], ["N", 0.6667, 0.6667, 0.3712], ["N", 0.8333, 1.0, 0.3712], ["N", 0.6667, 0.1667, 0.3712], ["N", 0.8333, 0.5, 0.3712], ["N", 0.0, 0.8333, 0.3712], ["N", 1.0, 0.3333, 0.3712], ["H", 0.3333, 1.0, 0.349], ["H", 0.1667, 0.1667, 0.349], ["H", 0.3333, 0.5, 0.349], ["H", 0.5, 0.8333, 0.349], ["H", 0.6667, 0.6667, 0.349], ["H", 0.6667, 0.1667, 0.349], ["H", 0.8333, 0.5, 0.349], ["H", 0.0, 0.8333, 0.349], ["H", 1.0, 0.3333, 0.349], ["Ga", 0.9962, 0.4973, 0.9999], ["Ga", 0.1595, 0.8262, 0.9965], ["Ga", 0.9967, 0.997, 0.0057], ["Ga", 0.1661, 0.3421, 0.998], ["Ga", 0.3336, 0.664, 0.998], ["Ga", 0.3356, 0.1664, 0.0055], ["Ga", 0.492, 0.5007, 0.0011], ["Ga", 0.6666, 0.8284, 0.9994], ["Ga", 0.5023, 0.9934, 0.9987], ["Ga", 0.6672, 0.3302, 0.0], ["Ga", 0.8278, 0.6611, 0.0017], ["Ga", 0.8332, 0.1706, 0.9992], ["N", 0.1672, 0.6661, 0.0128], ["N", 0.331, 0.9952, 0.0116], ["N", 0.1663, 0.1685, 0.0118], ["N", 0.3284, 0.4992, 0.0153], ["N", 0.4995, 0.8292, 0.0141], ["N", 0.4997, 0.3338, 0.0144], ["N", 0.6627, 0.6628, 0.0152], ["N", 0.8324, 0.0017, 0.0135], ["N", 0.6631, 0.1625, 0.0141], ["N", 0.8304, 0.4953, 0.0154], ["N", 0.9975, 0.8315, 0.0143], ["N", 0.9995, 0.3323, 0.0144], ["Ga", 0.1673, 0.666, 0.0554], ["Ga", 0.3333, 0.997, 0.056], ["Ga", 0.1667, 0.1691, 0.0571], ["Ga", 0.3326, 0.5009, 0.0567], ["Ga", 0.4993, 0.8319, 0.056], ["Ga", 0.5023, 0.3356, 0.0571], ["Ga", 0.666, 0.6664, 0.0568], ["Ga", 0.831, 0.0003, 0.0567], ["Ga", 0.6661, 0.1661, 0.0562], ["Ga", 0.8333, 0.4989, 0.0569], ["Ga", 0.9999, 0.8314, 0.057], ["Ga", 1.0, 0.3337, 0.0562], ["N", 0.0, 0.5, 0.0706], ["N", 0.1667, 0.8333, 0.0706], ["N", 0.0, 0.0, 0.0706], ["N", 0.1667, 0.3333, 0.0706], ["N", 0.3333, 0.6667, 0.0706], ["N", 0.3333, 0.1667, 0.0706], ["N", 0.5, 0.5, 0.0706], ["N", 0.6667, 0.8333, 0.0706], ["N", 0.5, 0.0, 0.0706], ["N", 0.6667, 0.3333, 0.0706], ["N", 0.8333, 0.6667, 0.0706], ["N", 0.8333, 0.1667, 0.0706], ["Ga", 0.0, 0.5, 0.1132], ["Ga", 0.1667, 0.8333, 0.1132], ["Ga", 0.0, 0.0, 0.1132], ["Ga", 0.1667, 0.3333, 0.1132], ["Ga", 0.3333, 0.6667, 0.1132], ["Ga", 0.3333, 0.1667, 0.1132], ["Ga", 0.5, 0.5, 0.1132], ["Ga", 0.6667, 0.8333, 0.1132], ["Ga", 0.5, 0.0, 0.1132], ["Ga", 0.6667, 0.3333, 0.1132], ["Ga", 0.8333, 0.6667, 0.1132], ["Ga", 0.8333, 0.1667, 0.1132], ["N", 0.1667, 0.6667, 0.1272], ["N", 0.3333, 1.0, 0.1272], ["N", 0.1667, 0.1667, 0.1272], ["N", 0.3333, 0.5, 0.1272], ["N", 0.5, 0.8333, 0.1272], ["N", 0.5, 0.3333, 0.1272], ["N", 0.6667, 0.6667, 0.1272], ["N", 0.8333, 1.0, 0.1272], ["N", 0.6667, 0.1667, 0.1272], ["N", 0.8333, 0.5, 0.1272], ["N", 0.0, 0.8333, 0.1272], ["N", 1.0, 0.3333, 0.1272], ["Ga", 0.1667, 0.6667, 0.1698], ["Ga", 0.3333, 1.0, 0.1698], ["Ga", 0.1667, 0.1667, 0.1698], ["Ga", 0.3333, 0.5, 0.1698], ["Ga", 0.5, 0.8333, 0.1698], ["Ga", 0.5, 0.3333, 0.1698], ["Ga", 0.6667, 0.6667, 0.1698], ["Ga", 0.8333, 1.0, 0.1698], ["Ga", 0.6667, 0.1667, 0.1698], ["Ga", 0.8333, 0.5, 0.1698], ["Ga", 0.0, 0.8333, 0.1698], ["Ga", 1.0, 0.3333, 0.1698], ["N", 0.0, 0.5, 0.1838], ["N", 0.1667, 0.8333, 0.1838], ["N", 0.0, 0.0, 0.1838], ["N", 0.1667, 0.3333, 0.1838], ["N", 0.3333, 0.6667, 0.1838], ["N", 0.3333, 0.1667, 0.1838], ["N", 0.5, 0.5, 0.1838], ["N", 0.6667, 0.8333, 0.1838], ["N", 0.5, 0.0, 0.1838], ["N", 0.6667, 0.3333, 0.1838], ["N", 0.8333, 0.6667, 0.1838], ["N", 0.8333, 0.1667, 0.1838], ["Ga", 0.0, 0.5, 0.2265], ["Ga", 0.1667, 0.8333, 0.2265], ["Ga", 0.0, 0.0, 0.2265], ["Ga", 0.1667, 0.3333, 0.2265], ["Ga", 0.3333, 0.6667, 0.2265], ["Ga", 0.3333, 0.1667, 0.2265], ["Ga", 0.5, 0.5, 0.2265], ["Ga", 0.6667, 0.8333, 0.2265], ["Ga", 0.5, 0.0, 0.2265], ["Ga", 0.6667, 0.3333, 0.2265], ["Ga", 0.8333, 0.6667, 0.2265], ["Ga", 0.8333, 0.1667, 0.2265], ["N", 0.1667, 0.6667, 0.2404], ["N", 0.3333, 1.0, 0.2404], ["N", 0.1667, 0.1667, 0.2404], ["N", 0.3333, 0.5, 0.2404], ["N", 0.5, 0.8333, 0.2404], ["N", 0.5, 0.3333, 0.2404], ["N", 0.6667, 0.6667, 0.2404], ["N", 0.8333, 1.0, 0.2404], ["N", 0.6667, 0.1667, 0.2404], ["N", 0.8333, 0.5, 0.2404], ["N", 0.0, 0.8333, 0.2404], ["N", 1.0, 0.3333, 0.2404], ["H", 0.3333, 1.0, 0.2627], ["H", 0.1667, 0.1667, 0.2627], ["H", 0.3333, 0.5, 0.2627], ["H", 0.5, 0.8333, 0.2627], ["H", 0.6667, 0.6667, 0.2627], ["H", 0.6667, 0.1667, 0.2627], ["H", 0.8333, 0.5, 0.2627], ["H", 0.0, 0.8333, 0.2627], ["H", 1.0, 0.3333, 0.2627], ["Be", 0.3275, 0.4947, 0.9445], ["Be", 0.3182, 0.5244, 0.6613], ["O", 0.7547, 0.9117, 0.8139], ["O", 0.1322, 0.6634, 0.7667], ["O", 0.6087, 0.6175, 0.9104], ["O", 0.8282, 0.1543, 0.651], ["O", 0.787, 0.5325, 0.913], ["O", 0.149, 0.9775, 0.7685], ["O", 0.5266, 0.9776, 0.9594], ["O", 0.4268, 0.0325, 0.8412], ["Be", 0.017, 0.9897, 0.781], ["Hf", 0.488, 0.5015, 0.764], ["O", 0.1868, 0.7611, 0.8205], ["Hf", 0.9749, 0.6421, 0.9348], ["O", 0.9877, 0.7422, 0.8922], ["O", 0.2853, 0.2342, 0.6798], ["Hf", 0.4915, 0.956, 0.8774], ["O", 0.8102, 0.6283, 0.9632], ["O", 0.4737, 0.3542, 0.7311], ["O", 0.8356, 0.2027, 0.9604], ["O", 0.9876, 0.8926, 0.8092], ["Be", 0.9495, 0.9219, 0.7231], ["O", 0.4348, 0.8067, 0.8321], ["O", 0.8728, 0.4549, 0.7493], ["O", 0.1044, 0.4764, 0.7284], ["O", 0.6351, 0.4758, 0.787], ["O", 0.6823, 0.0759, 0.8579], ["Hf", 0.0765, 0.7867, 0.7899], ["O", 0.6336, 0.2815, 0.8326], ["O", 0.683, 0.8202, 0.9607], ["O", 0.6372, 0.3101, 0.9603], ["Be", 0.8657, 0.5436, 0.7231], ["O", 0.4614, 0.4996, 0.6497], ["O", 0.8901, 0.9227, 0.7551], ["Hf", 0.0219, 0.3865, 0.8361], ["O", 0.5537, 0.9941, 0.6998], ["O", 0.967, 0.5813, 0.6984], ["Be", 0.848, 0.8476, 0.8217], ["O", 0.9684, 0.5003, 0.6505], ["O", 0.4086, 0.2445, 0.8659], ["O", 0.4498, 0.5882, 0.8594], ["O", 0.4619, 0.4833, 0.9619], ["Hf", 0.7407, 0.4938, 0.8261], ["O", 0.402, 0.0875, 0.7384], ["O", 0.3119, 0.312, 0.7758], ["O", 0.518, 0.0114, 0.6485], ["O", 0.8365, 0.2878, 0.7019], ["Hf", 0.1358, 0.3388, 0.7637], ["O", 0.1733, 0.4377, 0.645], ["O", 0.4969, 0.1062, 0.9041], ["Be", 0.9435, 0.611, 0.6674], ["O", 0.9748, 0.4884, 0.9607], ["O", 0.2164, 0.8346, 0.6536], ["O", 0.8349, 0.8182, 0.7024], ["Be", 0.3383, 0.5984, 0.8829], ["O", 0.1424, 0.4561, 0.8008], ["Hf", 0.8361, 0.0936, 0.7853], ["Hf", 0.0291, 0.4207, 0.6863], ["O", 0.2825, 0.486, 0.6941], ["Hf", 0.305, 0.6739, 0.791], ["Be", 0.7849, 0.5393, 0.767], ["Be", 0.8221, 0.7859, 0.67], ["O", 0.6534, 0.1953, 0.7492], ["O", 0.6225, 0.3139, 0.6506], ["Be", 0.5442, 0.2325, 0.7339], ["O", 0.4771, 0.6304, 0.7983], ["O", 0.8054, 0.8855, 0.8815], ["O", 0.3213, 0.5507, 0.7551], ["Be", 0.1317, 0.0916, 0.6817], ["Hf", 0.517, 0.9841, 0.7434], ["O", 0.4782, 0.3277, 0.9169], ["Hf", 0.6662, 0.1725, 0.6755], ["Hf", 0.4972, 0.3665, 0.6854], ["O", 0.5789, 0.2556, 0.7007], ["O", 0.3227, 0.4854, 0.9089], ["O", 0.3987, 0.8576, 0.7743], ["Hf", 0.3765, 0.8404, 0.6753], ["O", 0.115, 0.8039, 0.9586], ["O", 0.047, 0.2438, 0.6849], ["Be", 0.4776, 0.1878, 0.8436], ["Be", 0.5831, 0.6349, 0.6651], ["O", 0.3818, 0.6894, 0.6516], ["O", 0.6784, 0.9597, 0.7578], ["Hf", 0.7833, 0.6927, 0.8838], ["Be", 0.7041, 0.1881, 0.8344], ["Be", 0.2053, 0.3168, 0.6965], ["O", 0.1844, 0.5383, 0.8616], ["O", 0.6179, 0.5751, 0.6917], ["Be", 0.8169, 0.291, 0.7402], ["O", 0.1025, 0.0198, 0.7118], ["O", 0.8211, 0.2703, 0.9071], ["Be", 0.4461, 0.2074, 0.896], ["O", 0.0362, 0.1437, 0.7869], ["O", 0.4383, 0.7613, 0.8963], ["Hf", 0.6297, 0.4861, 0.9401], ["O", 0.6895, 0.7806, 0.6524], ["O", 0.6545, 0.9943, 0.912], ["O", 0.6465, 0.4958, 0.8644], ["O", 0.2752, 0.8354, 0.872], ["Hf", 0.4557, 0.4394, 0.8829], ["O", 0.9202, 0.247, 0.7556], ["O", 0.8886, 0.6169, 0.7939], ["O", 0.3335, 0.7402, 0.7121], ["Hf", 0.0974, 0.6591, 0.871], ["Be", 0.3225, 0.872, 0.8374], ["Hf", 0.5346, 0.8122, 0.9362], ["Be", 0.7157, 0.6743, 0.7189], ["Hf", 0.8494, 0.0866, 0.8857], ["O", 0.1736, 0.3833, 0.9593], ["Be", 0.9486, 0.1342, 0.6643], ["O", 0.9945, 0.1781, 0.9162], ["O", 0.8313, 0.2339, 0.8134], ["Hf", 0.2607, 0.1474, 0.7441], ["Hf", 0.005, 0.3494, 0.9308], ["Hf", 0.5728, 0.7449, 0.8314], ["O", 0.1871, 0.2722, 0.7288], ["Be", 0.2791, 0.5818, 0.7223], ["O", 0.9866, 0.2217, 0.8574], ["O", 0.7833, 0.6022, 0.7365], ["O", 0.0111, 0.0369, 0.6547], ["O", 0.7602, 0.7041, 0.8375], ["Be", 0.7237, 0.8473, 0.7519], ["O", 0.0656, 0.5537, 0.9097], ["O", 0.9281, 0.5076, 0.8449], ["O", 0.8741, 0.6916, 0.6532], ["Be", 0.0361, 0.5365, 0.7487], ["O", 0.3655, 0.6605, 0.9585], ["O", 0.6207, 0.6937, 0.7437], ["Hf", 0.6636, 0.1655, 0.934]]}, "definitions": "The barrier for holes is the channel's valence edge less the insulator's, and that for electrons is the insulator's conduction edge less the channel's. By our own rule, the glass's valence edge passes over one filled level for every 20 anions, which in oxides usually puts it 0.2 to 0.7 eV under the highest, and with nitrogen can put it further. Its conduction edge passes over up to as many empty levels that are spread over fewer than ten atoms.", "run_times": ["r²SCAN and HSE06 on the channel's crystal (4 atoms): 11 s on 16 vCPUs (Intel Xeon).", "melt, quench and vibrations of the glass with PET-MAD, 6 runs (115 atoms): 3,082 to 3,896 s each on 4 vCPUs (AMD EPYC).", "r²SCAN relaxation of the glass in the DFT code, 6 runs (115 atoms): 161 to 520 s each on 16 vCPUs (AMD EPYC, Intel Xeon).", "levels of the glass in the DFT code, once with HSE06 and twice with dielectric-dependent PBE0, 6 runs (115 atoms): 367 to 739 s each on 16 vCPUs (AMD EPYC, Intel Xeon).", "melt and quench of the insulator on the channel with PET-MAD, 10 runs (297 atoms): 761 to 1,941 s each on 16 vCPUs (AMD EPYC, Intel Xeon).", "r²SCAN relaxation of the stack in the DFT code, 10 runs (387 atoms): 468 to 1,566 s each on 16 vCPUs (AMD EPYC, Intel Xeon)."]}